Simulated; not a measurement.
{"material": "amorphous SiO₂/largely crystalline HfO₂ with an oxide layer of 50% Al and 50% Be, at 3.6×10¹⁴ cations/cm²", "family": "thinner and thicker dipole layers between amorphous silica and largely crystalline hafnia", "design": {"dopant": "Be", "codopant": "Al", "share": 50, "cations": 4}, "added_cations_1e14_per_cm2": {"Al": 1.81, "Be": 1.81}, "method": "Learned potentials made this structure. NEP89 quenched the two films, and PET-MAD relaxed them, and then, with every mass set to 25 u, melted the middle of the stack at 5000 K, held it at 3200 K for 4.5 ps, cooled it to 1400 K in 9 ps and then to 100 K, and relaxed it. r²SCAN at 500 eV (PAW, Γ point, dipole correction) then relaxed it for up to 12 steps, towards 0.12 eV/Å. Atoms tagged 0 stayed where the potentials put them, and those tagged 2 moved as one body. The undoped stacks' and crystalline oxides' values were calculated beforehand in the DFT code, with the same PAW files. A threshold shift is the vacuum step of a blank, which is the same stack with a layer of HfO₂, less this stack's. The blank's layer has as many cations as this one. What HSE06 adds to the blank is taken from a blank with eight. No cell was tested for whether bonds still join the silica to the hafnia.", "check_against_measurements": "At this dose the method failed its check. With La, Al and Y, mean shifts from the blank were 0.165 V off, where predicting no shift gives 0.166, though the three came out in the measured order. From the stack with no layer, which wasn't the check's zero, they were 0.05 V off. The measured values were interpolated or scaled from other doses, and the other elements and quantities are unchecked at this one. Measured with Al alone, in other stacks: +40 mV for each 10¹⁴/cm² (Suarez-Segovia et al., IEEE Electron Device Letters), and +0.12 V for 0.56 nm of its oxide (Zheng et al., IEEE Transactions on Electron Devices, 2022). No measured shift was compared for Be.", "limits": "There is no silicon channel, gate metal or fixed charge, and the layer was put at the interface by hand. The potentials have no explicit long-range electrostatics. PET-MAD's energies favour large dipoles more than r²SCAN's do, so it probably exaggerates differences between layers. The slab's free faces can set its gap. The melt's height is fixed by an assumed volume for each oxide, which the added thickness mostly repeats.", "note": "This is one small glass. Its step scatters from glass to glass by 0.6 to 1.2 V, depending on the layer, so only the mean of many is a prediction. A state's shares are as the DFT code divides it among the atoms, and another division would give other shares.", "zero_of_the_shifts": "The blank only adds HfO₂ to HfO₂, which should shift nothing, yet its vacuum step lies 0.21 ± 0.05 V from that of the stack with no layer, for an unknown cause. So the zero of these shifts is unsure by about that much, and those from the blank were mostly more negative than the measured ones.", "threshold_shift_of_all_cells_V": {"mean": 0.135, "standard_error": 0.071, "cells": 126, "mean_from_the_stack_with_no_layer": 0.341}, "r2SCAN": {"vacuum_step_hafnia_less_silica_eV": -1.603, "slab_gap_eV": 3.515, "highest_filled_state_shares": {"O": 0.94, "Si": 0.04, "Hf": 0.0, "Al": 0.01, "Be": 0.01}, "lowest_empty_state_shares": {"O": 0.39, "Si": 0.0, "Hf": 0.6, "Al": 0.0, "Be": 0.0}, "threshold_shift_V": 0.644, "largest_force_left_eV_per_angstrom": 0.139, "dopants": {"Al": {"effective_coordination_number": 3.84, "oxygen_bond_angstrom": 1.767, "share_of_its_oxygens_on_Si": 0.62, "share_of_its_oxygens_on_Hf": 0.5}, "Be": {"effective_coordination_number": 2.94, "oxygen_bond_angstrom": 1.542, "share_of_its_oxygens_on_Si": 1.0, "share_of_its_oxygens_on_Hf": 0.0}}, "Si_O_Si_bridges": 40, "oxygens_on_one_Si": 16, "O_O_bonds": 0}, "structure_from_the_learned_potentials": {"cell_angstrom": [10.5, 10.5, 27.0], "elements": "O O O Si O O Si Si O O O O O O Si O O Si Si O O O Si O O Si Si Si Si O O O Si Si O O O O O O O O O Si O Si O O O O O O Si Si Si O Si O Si O Si O O Si O Si Si O O O O O O O Hf O O O Hf O O O Hf O O O O Hf Hf Hf O Hf Hf Hf O Hf Hf O Hf O Hf Hf O O O Hf Hf O O O O O Hf O O O Hf O O O Hf Hf O Hf O Hf Hf O O O O O O O O O Hf O O O O O O O O Al O Be O O O Al Be", "tags": "001010111011001110000110000011110101011110001100110011000111111100001100212122211211121222112121112111212212211112122212222121111112221122221212111111111", "positions_angstrom": [[1.993, 1.491, 8.74], [4.124, 2.274, 7.343], [5.557, 8.379, 14.161], [9.264, 4.665, 5.819], [10.123, 8.181, 14.343], [5.684, 2.677, 5.312], [6.185, 9.841, 8.628], [4.547, 4.19, 12.4], [7.78, 1.664, 11.533], [8.797, 4.752, 7.374], [4.48, 6.249, 9.594], [1.431, 5.893, 9.701], [2.145, 7.383, 7.803], [10.11, 0.345, 8.496], [5.249, 4.847, 9.716], [1.868, 8.283, 12.676], [3.445, 3.864, 9.524], [0.971, 0.713, 7.733], [4.201, 2.12, 5.737], [4.209, 0.537, 5.375], [8.827, 8.846, 5.828], [5.131, 4.655, 13.816], [10.358, 10.025, 10.031], [0.707, 1.694, 6.45], [6.186, 9.282, 5.808], [2.077, 8.446, 6.571], [9.853, 7.606, 6.138], [4.667, 9.713, 6.196], [7.504, 0.163, 11.138], [5.432, 7.558, 11.671], [8.589, 3.49, 9.703], [6.375, 4.608, 8.637], [0.854, 7.152, 8.768], [2.334, 4.84, 10.546], [7.365, 2.613, 7.442], [5.638, 4.338, 11.168], [4.688, 10.034, 7.785], [6.367, 0.259, 9.92], [1.226, 3.955, 11.342], [0.416, 8.4, 9.737], [6.833, 9.751, 12.292], [10.065, 7.369, 7.765], [2.804, 2.816, 5.164], [7.881, 3.848, 8.36], [1.252, 10.252, 10.956], [9.403, 3.353, 14.493], [1.689, 9.894, 7.175], [1.978, 3.761, 7.441], [3.476, 10.447, 12.283], [3.365, 8.555, 10.458], [3.549, 8.567, 5.895], [7.71, 10.076, 7.832], [6.368, 8.287, 12.785], [3.417, 1.36, 13.127], [2.926, 2.761, 8.31], [8.186, 3.61, 5.146], [1.425, 3.113, 6.056], [5.878, 8.336, 9.194], [1.055, 7.488, 13.828], [0.382, 6.061, 13.262], [4.766, 7.755, 10.234], [8.364, 4.588, 14.439], [8.858, 9.84, 10.634], [2.468, 9.37, 11.588], [9.304, 6.249, 5.402], [7.235, 2.443, 5.82], [7.643, 9.903, 6.221], [7.726, 0.898, 5.53], [10.229, 1.636, 10.814], [4.024, 2.662, 12.301], [0.268, 4.088, 5.485], [0.856, 7.983, 5.587], [8.259, 4.836, 21.802], [9.41, 8.259, 18.174], [1.715, 3.083, 21.426], [7.309, 6.948, 15.719], [8.257, 1.336, 21.797], [0.243, 10.084, 20.04], [9.63, 8.333, 20.327], [3.946, 1.317, 18.018], [6.669, 1.328, 18.091], [0.241, 3.085, 20.039], [5.546, 8.37, 16.118], [4.116, 9.858, 16.237], [1.682, 8.137, 17.823], [2.966, 10.091, 19.843], [4.168, 8.31, 18.199], [1.716, 10.084, 21.428], [1.716, 6.582, 21.422], [6.966, 6.583, 21.43], [4.104, 3.31, 16.181], [2.885, 3.224, 17.758], [4.382, 8.336, 20.324], [2.831, 9.917, 17.697], [3.01, 8.336, 21.794], [7.84, 10.096, 17.703], [8.067, 6.613, 17.668], [6.586, 10.226, 16.106], [6.962, 3.083, 21.426], [9.32, 10.002, 16.345], [7.683, 3.01, 17.785], [8.719, 6.583, 14.343], [0.567, 1.335, 21.854], [4.562, 6.473, 16.237], [3.01, 4.833, 21.792], [9.629, 1.334, 20.327], [10.419, 1.268, 16.324], [5.818, 8.338, 21.854], [5.492, 3.083, 20.036], [10.232, 3.464, 13.08], [9.235, 1.533, 17.972], [1.36, 2.084, 17.441], [5.21, 1.248, 16.228], [2.968, 6.585, 19.838], [3.332, 5.193, 11.787], [5.494, 6.586, 20.04], [4.377, 1.333, 20.326], [0.569, 4.837, 21.852], [9.781, 6.424, 16.335], [8.217, 10.084, 19.843], [6.965, 10.084, 21.426], [9.628, 4.834, 20.327], [8.26, 8.334, 21.8], [5.519, 4.64, 15.793], [0.569, 8.331, 21.853], [3.094, 6.58, 17.668], [0.205, 8.441, 16.452], [6.852, 8.283, 17.814], [1.761, 7.386, 15.283], [10.393, 3.618, 15.797], [9.342, 4.72, 18.196], [8.216, 6.584, 19.844], [0.244, 6.583, 20.032], [5.817, 4.834, 21.851], [6.853, 4.923, 17.485], [4.11, 4.882, 18.298], [4.381, 4.834, 20.322], [5.816, 1.333, 21.853], [2.963, 3.08, 19.839], [3.008, 1.336, 21.802], [1.715, 5.014, 17.419], [8.214, 3.088, 19.842], [1.306, 10.218, 16.353], [5.496, 10.085, 20.034], [6.614, 2.849, 16.023], [0.699, 2.275, 12.047], [4.303, 1.269, 14.462], [0.475, 4.717, 12.557], [7.656, 7.305, 12.924], [9.139, 1.806, 14.808], [1.824, 1.7, 13.24], [0.059, 4.926, 16.937], [8.849, 2.324, 10.663]]}, "structure_after_r2SCAN": {"cell_angstrom": [10.5, 10.5, 27.0], "elements": "O O O Si O O Si Si O O O O O O Si O O Si Si O O O Si O O Si Si Si Si O O O Si Si O O O O O O O O O Si O Si O O O O O O Si Si Si O Si O Si O Si O O Si O Si Si O O O O O O O Hf O O O Hf O O O Hf O O O O Hf Hf Hf O Hf Hf Hf O Hf Hf O Hf O Hf Hf O O O Hf Hf O O O O O Hf O O O Hf O O O Hf Hf O Hf O Hf Hf O O O O O O O O O Hf O O O O O O O O Al O Be O O O Al Be", "tags": "001010111011001110000110000011110101011110001100110011000111111100001100212122211211121222112121112111212212211112122212222121111112221122221212111111111", "positions_angstrom": [[1.993, 1.491, 8.74], [4.124, 2.274, 7.343], [5.356, 8.157, 13.922], [9.264, 4.665, 5.819], [10.038, 7.821, 13.97], [5.684, 2.677, 5.312], [6.183, 9.796, 8.592], [4.48, 4.075, 12.26], [7.725, 1.582, 11.5], [8.797, 4.752, 7.374], [4.398, 6.192, 9.427], [1.388, 5.855, 9.678], [2.145, 7.383, 7.803], [10.11, 0.345, 8.496], [5.21, 4.827, 9.622], [1.865, 8.095, 12.508], [3.5, 3.86, 9.451], [0.971, 0.713, 7.733], [4.201, 2.12, 5.737], [4.209, 0.537, 5.375], [8.827, 8.846, 5.828], [4.973, 4.482, 13.712], [10.28, 10.112, 10.055], [0.707, 1.694, 6.45], [6.186, 9.282, 5.808], [2.077, 8.446, 6.571], [9.853, 7.606, 6.138], [4.667, 9.713, 6.196], [7.441, 0.068, 11.13], [5.298, 7.525, 11.455], [8.592, 3.436, 9.696], [6.399, 4.627, 8.606], [0.854, 7.152, 8.768], [2.311, 4.762, 10.437], [7.365, 2.613, 7.442], [5.601, 4.365, 11.089], [4.688, 10.034, 7.785], [6.296, 0.153, 9.927], [1.275, 3.663, 11.037], [0.449, 8.427, 9.741], [6.764, 9.658, 12.281], [10.065, 7.369, 7.765], [2.804, 2.816, 5.164], [7.881, 3.848, 8.36], [1.221, 10.267, 11.004], [9.296, 3.019, 14.055], [1.689, 9.894, 7.175], [1.978, 3.761, 7.441], [3.523, 10.264, 12.053], [3.259, 8.484, 10.212], [3.549, 8.567, 5.895], [7.71, 10.076, 7.832], [6.239, 8.17, 12.597], [3.505, 1.203, 12.842], [2.926, 2.761, 8.31], [8.186, 3.61, 5.146], [1.425, 3.113, 6.056], [5.855, 8.252, 9.023], [1.013, 7.163, 13.538], [0.446, 5.746, 12.904], [4.678, 7.71, 10.01], [8.325, 4.287, 13.914], [8.778, 9.736, 10.6], [2.429, 9.224, 11.433], [9.304, 6.249, 5.402], [7.235, 2.443, 5.82], [7.643, 9.903, 6.221], [7.726, 0.898, 5.53], [10.114, 1.388, 10.681], [4.019, 2.539, 12.0], [0.268, 4.088, 5.485], [0.856, 7.983, 5.587], [7.996, 4.614, 21.366], [9.142, 8.031, 17.748], [1.452, 2.862, 20.99], [7.106, 6.547, 15.343], [7.994, 1.115, 21.362], [-0.02, 9.863, 19.605], [9.367, 8.112, 19.891], [3.808, 1.137, 17.707], [6.53, 1.116, 17.677], [-0.022, 2.864, 19.603], [5.208, 8.225, 15.851], [3.836, 9.778, 15.857], [1.398, 8.021, 17.467], [2.703, 9.87, 19.407], [3.88, 8.123, 17.741], [1.452, 9.863, 20.992], [1.453, 6.361, 20.986], [6.703, 6.362, 20.994], [3.814, 2.974, 15.803], [2.6, 2.946, 17.343], [4.118, 8.114, 19.889], [2.48, 9.882, 17.244], [2.747, 8.114, 21.358], [7.636, 9.838, 17.304], [7.814, 6.367, 17.259], [6.361, 9.979, 15.767], [6.699, 2.862, 20.991], [9.084, 9.731, 15.914], [7.548, 2.802, 17.363], [8.536, 6.28, 13.975], [0.304, 1.113, 21.418], [4.276, 6.327, 15.877], [2.747, 4.612, 21.357], [9.366, 1.113, 19.891], [10.221, 0.925, 15.882], [5.555, 8.116, 21.419], [5.228, 2.861, 19.601], [10.298, 3.122, 12.782], [9.078, 1.264, 17.557], [1.317, 1.437, 17.101], [5.084, 1.074, 15.929], [2.705, 6.364, 19.403], [3.243, 5.092, 11.72], [5.231, 6.364, 19.604], [4.114, 1.112, 19.891], [0.306, 4.615, 21.416], [9.58, 6.153, 15.947], [7.954, 9.863, 19.408], [6.702, 9.863, 20.991], [9.364, 4.613, 19.891], [7.997, 8.113, 21.364], [5.17, 4.457, 15.712], [0.306, 8.11, 21.417], [2.75, 6.432, 17.196], [-0.037, 8.173, 16.062], [6.606, 8.032, 17.416], [1.625, 7.013, 15.059], [10.149, 3.252, 15.489], [9.107, 4.462, 17.772], [7.953, 6.363, 19.408], [-0.019, 6.362, 19.597], [5.554, 4.612, 21.416], [6.602, 4.694, 17.277], [3.876, 4.638, 17.78], [4.118, 4.612, 19.887], [5.552, 1.112, 21.417], [2.7, 2.858, 19.404], [2.745, 1.114, 21.366], [1.447, 4.705, 17.042], [7.95, 2.866, 19.407], [1.058, 9.882, 15.728], [5.233, 9.864, 19.598], [6.409, 2.729, 15.695], [0.819, 1.918, 11.778], [4.503, 1.096, 14.068], [0.486, 4.385, 12.253], [7.506, 7.151, 12.639], [9.003, 1.472, 14.341], [1.925, 1.537, 13.068], [-0.188, 4.653, 16.521], [8.774, 2.219, 10.605]]}, "run_times": ["melt and quench of 2 cells with the learned potential PET-MAD, 64 runs (153 atoms): 2,022 to 5,559 s each on 4 vCPUs (AMD EPYC, Intel Xeon).", "r²SCAN relaxation, 128 runs (153 atoms): 87 to 717 s each on 16 vCPUs (AMD EPYC, Intel Xeon).", "HSE06 single point, 4 runs (153 atoms): 352 to 826 s each on 16 vCPUs (AMD EPYC, Intel Xeon)."]}